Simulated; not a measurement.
{"formula": "GdCo2Ge2", "space_group": "I4/mmm", "property": "surface energy and work function", "of": {"face": "(1 0 3)", "termination": "Co, with Ge at 0.36 Å beneath it as cut"}, "method": {"name": "r²SCAN on a slab", "program": "dft"}, "notes": ["The remaining notes are on the crystal's structure and ground state.", "r²SCAN puts the magnetic metals Cr, Fe and Co too low in energy beside many of their compounds, so one that has been made can seem unstable, most of all where that element is among its competing phases.", "r²SCAN can choose the wrong magnetic order in a metal."], "caution": "Some of these results are doubtful; see the notes after them.", "structure": {"cell": {"a": 3.937, "c": 10.142}, "sites": [["Gd", "2a", 0, 0, 0], ["Co", "4d", 0, 0.5, 0.25], ["Ge", "4e", 0, 0, 0.3706]], "relaxed_in": "r²SCAN", "starting_structure": "a calculated one from the Materials Project", "slab": {"atoms": 50, "thickness_A": 12.8, "surface_cell": {"a": 3.94, "b": 15.57, "gamma": 90.0}}}, "values": {"surface_energy_J_per_m2": null, "work_function_eV": null}, "ground_state": {"method": "r²SCAN", "program": "dft", "energy_above_hull_meV_per_atom": 11, "magnetic_order": "antiferromagnetic", "kind_of_order_is_decided_in_this_method": false}, "notes_on_the_results": {"notes": ["The slab, or the cell that it's set against, may not have kept the crystal's state of spins and orbitals. So its figures are unreliable, and none is given as a value.", "The cut breaks 19.6 Gd–Co (3.21 Å), 13.1 Gd–Ge (3.08 Å), 6.5 Co–Co (2.78 Å), 6.5 Co–Ge (2.32 Å) and 3.3 Ge–Ge (2.62 Å) bonds per nm², for the two new faces together.", "The slab is bare and stoichiometric. A learned potential (PET-OMat, with Tb for Gd) chose its cut and starting positions, from which r²SCAN relaxed it.", "The remaining notes are on the crystal's structure and ground state.", "The crystal lies 11 meV per atom above another structure of this formula, one from the Materials Project in space group I4/mmm, which starts out like this one and relaxes to a lower minimum that is 2% larger in volume."], "on_the_method": {"known_error": "None applies, since it gives no value."}}, "run_times": {"this_property": ["The learned potential PET-OMat, first guess at the structure, which DFT may not use (10 atoms): 8 s on 4 vCPUs (AMD EPYC).", "The learned potential PET-OMat, screening and relaxations of candidate slabs, 3 runs (at most 96 atoms): from 38 s (1 face) to 2.5 min (13 faces) on 16 vCPUs (AMD EPYC), summing to 4.1 min.", "r²SCAN relaxation in a fixed cell, 5 runs (spin-polarised, cell with vacuum): from 62 s (20 atoms, 100 k-points, 5 steps) to 9.2 min (30 atoms, 40 k-points, 7 steps) on 16 vCPUs (AMD EPYC), summing to 28 min.", "r²SCAN single point, 9 runs (spin-polarised): from 30 s (10 atoms, 1,372 k-points) to 3.1 min (30 atoms, 70 k-points, cell with vacuum) on 16 vCPUs (AMD EPYC), summing to 17 min.", "Together these used 13 vCPU-hours.", "These runs were for 5 cuts of its faces together."]}}